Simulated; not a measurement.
{"formula": "Cr4Al11", "space_group": "P-1", "property": "phonon spectrum", "method": {"name": "harmonic phonons by finite displacements in r²SCAN", "program": "Our DFT code for the forces and phonopy 4.13 for the interpolation, with our own scripts for the force constants and sums", "known_error": "In our tests of r²SCAN, 11 of 136 crystals with a measured structure had an imaginary mode, and in 7 crystals whose lowest mode was at 20i to 73i cm⁻¹, VASP's lay within 9 cm⁻¹ of it."}, "notes": ["Those differ slightly, which adds to the error of any difference between the runs, and can by itself fail a check.", "The force constants are from frozen waves at 8 distinct wavevectors, on a superlattice that is at least 10 Å across. The softest waves were calculated again with more k-points.", "The electrons are smeared by 0.15 eV, which weakens any anomaly that comes from the Fermi surface.", "The zone's boundary is listed only where a wave doubles the cell.", "The k-points can move a metal's low modes far: in our tests a denser mesh raised one by half in one metal, and made a large imaginary one real in another.", "The dispersion's lines are in the reciprocal axes of the conventional cell, and run from Γ up to the wave that doubles the primitive cell. A point with * is interpolated, which is least sure for the lowest branches, and can make a real mode imaginary.", "A negative frequency is an imaginary one.", "Wavevectors q are in the reciprocal axes of the conventional cell.", "The remaining notes are on the crystal's structure and ground state.", "r²SCAN puts the magnetic metals Cr, Fe and Co too low in energy beside many of their compounds, so one that has been made can seem unstable, most of all where that element is among its competing phases.", "r²SCAN can give a metal moments that are too large, or that the real one lacks, and can choose the wrong order."], "caution": "Some of these results are doubtful; see the notes after them.", "values": {"has_imaginary_modes": true, "most_imaginary_frequency_cm-1": -43, "most_imaginary_at": "q = (1/2, 0, 0)", "highest_frequency_cm-1": 417, "optical_frequencies_at_gamma_cm-1": [65, 85, 109, 126, 131, 141, 166, 175, 186, 201, 205, 210, 215, 220, 232, 237, 238, 246, 252, 259, 266, 270, 281, 291, 294, 296, 304, 309, 311, 314, 331, 343, 346, 359, 368, 370, 394, 396, 398, 403, 414, 417], "frequencies_at_zone_boundary_cm-1": {"q = (1/2, 0, 0)": [-43, 89, 113, 125, 137, 142, 156, 168, 169, 189, 196, 201, 203, 207, 211, 220, 228, 232, 232, 242, 246, 252, 260, 262, 266, 273, 281, 285, 291, 295, 296, 307, 321, 328, 333, 336, 343, 352, 357, 361, 377, 395, 398, 403, 410], "q = (1/2, 0, 1/2)": [-5, 84, 127, 133, 144, 147, 152, 175, 176, 179, 188, 200, 200, 208, 210, 212, 220, 237, 239, 243, 243, 249, 260, 264, 273, 274, 282, 284, 292, 295, 299, 309, 315, 317, 333, 335, 342, 345, 370, 372, 379, 391, 396, 403, 409], "q = (0, 0, 1/2)": [39, 72, 77, 82, 86, 115, 115, 139, 148, 151, 164, 173, 183, 205, 213, 213, 224, 230, 232, 245, 245, 253, 255, 261, 275, 282, 286, 294, 296, 302, 312, 320, 326, 329, 337, 344, 367, 369, 377, 385, 393, 397, 398, 415, 416], "q = (1/2, 1/2, 0)": [64, 137, 148, 159, 163, 164, 170, 183, 187, 192, 197, 198, 203, 206, 217, 218, 221, 227, 234, 240, 241, 245, 249, 257, 261, 267, 279, 282, 286, 296, 303, 306, 321, 324, 327, 329, 347, 352, 362, 373, 376, 383, 387, 388, 392], "q = (0, 1/2, 0)": [68, 99, 127, 135, 136, 143, 159, 162, 170, 172, 181, 186, 198, 201, 205, 212, 221, 223, 226, 232, 242, 246, 254, 257, 264, 265, 275, 282, 295, 299, 311, 322, 322, 328, 341, 343, 356, 364, 373, 380, 388, 392, 393, 416, 416], "q = (1/2, 1/2, 1/2)": [70, 139, 156, 159, 161, 165, 168, 168, 180, 186, 194, 201, 207, 210, 218, 219, 224, 228, 234, 237, 247, 248, 257, 260, 265, 273, 277, 285, 285, 290, 301, 302, 307, 319, 327, 336, 347, 348, 362, 367, 378, 383, 383, 387, 400], "q = (0, 1/2, 1/2)": [90, 92, 128, 129, 135, 136, 151, 163, 165, 182, 186, 186, 189, 197, 201, 217, 226, 228, 228, 232, 239, 242, 247, 258, 262, 266, 278, 288, 297, 303, 313, 321, 324, 326, 336, 347, 358, 364, 366, 373, 390, 395, 397, 412, 414]}, "dispersion_cm-1": {"(ζ, 0, 0)": {"ζ = 0": [0, 0, 0, 65, 85, 109, 126, 131, 141, 166, 175, 186, 201, 205, 210, 215, 220, 232, 237, 238, 246, 252, 259, 266, 270, 281, 291, 294, 295, 304, 309, 311, 314, 331, 343, 346, 359, 368, 370, 394, 396, 398, 403, 414, 417], "ζ = 1/4*": [9, 63, 70, 92, 125, 133, 144, 157, 166, 172, 178, 184, 198, 202, 207, 215, 220, 231, 235, 239, 241, 253, 262, 264, 271, 276, 286, 289, 293, 301, 304, 315, 323, 329, 334, 343, 354, 361, 363, 380, 383, 398, 401, 408, 413], "ζ = 1/2": [-43, 89, 113, 125, 137, 142, 156, 168, 169, 189, 196, 201, 203, 207, 211, 220, 228, 232, 232, 242, 246, 252, 260, 262, 266, 273, 281, 285, 291, 295, 296, 307, 321, 328, 333, 336, 343, 352, 357, 361, 377, 395, 398, 403, 410]}, "(0, ζ, 0)": {"ζ = 0": [0, 0, 0, 65, 85, 109, 126, 131, 141, 166, 175, 186, 201, 205, 210, 215, 220, 232, 237, 238, 246, 252, 259, 266, 270, 281, 291, 294, 295, 304, 309, 311, 314, 331, 343, 346, 359, 368, 370, 394, 396, 398, 403, 414, 417], "ζ = 1/4*": [56, 74, 94, 103, 117, 128, 134, 143, 156, 164, 178, 187, 195, 200, 204, 216, 217, 227, 232, 237, 245, 247, 260, 264, 269, 274, 285, 291, 298, 301, 309, 315, 322, 333, 337, 345, 359, 366, 369, 382, 392, 398, 399, 414, 417], "ζ = 1/2": [68, 99, 127, 135, 136, 143, 159, 162, 170, 172, 181, 186, 198, 201, 205, 212, 221, 223, 226, 232, 242, 246, 254, 257, 264, 265, 275, 282, 295, 299, 311, 322, 322, 328, 341, 343, 356, 364, 373, 380, 388, 392, 393, 416, 416]}, "(0, 0, ζ)": {"ζ = 0": [0, 0, 0, 65, 85, 109, 126, 131, 141, 166, 175, 186, 201, 205, 210, 215, 220, 232, 237, 238, 246, 252, 259, 266, 270, 281, 291, 294, 295, 304, 309, 311, 314, 331, 343, 346, 359, 368, 370, 394, 396, 398, 403, 414, 417], "ζ = 1/4*": [31, 45, 57, 74, 90, 101, 124, 127, 147, 165, 172, 179, 196, 205, 210, 216, 224, 226, 234, 240, 244, 254, 258, 262, 272, 282, 288, 294, 298, 303, 311, 315, 320, 332, 336, 347, 363, 367, 372, 391, 396, 396, 400, 415, 416], "ζ = 1/2": [39, 72, 77, 82, 86, 115, 115, 139, 148, 151, 164, 173, 183, 205, 213, 213, 224, 230, 232, 245, 245, 253, 255, 261, 275, 282, 286, 294, 296, 302, 312, 320, 326, 329, 337, 344, 367, 369, 377, 385, 393, 397, 398, 415, 416]}}, "density_of_states": {"bin_width_cm-1": 25, "percent_of_modes": [0, 1, 2, 2, 3, 6, 7, 9, 10, 10, 9, 9, 8, 8, 6, 9, 4], "percent_imaginary": 0.2}, "mean_frequency_cm-1": null, "zero_point_energy_meV_per_atom": null, "vibrational_entropy_J_per_K_mol_atoms": null, "isochoric_heat_capacity_J_per_K_mol_atoms": null}, "structure": {"cell": {"a": 5.134, "b": 5.155, "c": 8.888, "alpha": 74.47, "beta": 90.49, "gamma": 79.48}, "sites": [["Cr", "2i", 0.2833, 0.8474, 0.6038], ["Cr", "2i", 0.3467, 0.597, 0.1314], ["Al", "1a", 0, 0, 0], ["Al", "2i", 0.0565, 0.798, 0.3261], ["Al", "2i", 0.1492, 0.5175, 0.8754], ["Al", "2i", 0.2062, 0.2519, 0.362], ["Al", "2i", 0.4283, 0.3258, 0.6232], ["Al", "2i", 0.4988, 0.0945, 0.124]], "relaxed_in": "r²SCAN", "starting_structure": "a calculated one from the Materials Cloud three-dimensional crystals database, as copied in the data set Massive Atomic Diversity"}, "ground_state": {"method": "r²SCAN", "program": "our DFT code", "energy_above_hull_meV_per_atom": 79, "magnetic_order": "antiferromagnetic"}, "notes_on_the_results": {"notes": ["There are imaginary modes at 2 of the 8 wavevectors that were calculated. The lowest calculated mode is 43i cm⁻¹ at q = (1/2, 0, 0). It has 96% of its kinetic energy on Al. Al moves furthest. So in r²SCAN the crystal would distort at 0 K, but that functional can invent such a mode in a magnetic metal. In our test it gave a stable ferromagnet (hcp Co) a mode of about 250i cm⁻¹ in two codes, where PBEsol has a real one at 266 cm⁻¹.", "The sums over the modes don't count as values, since they need every mode to be real. With every imaginary mode, which is 0.2% of all, taken as a real one of the same size, the sums over the zone give a mean frequency of 256 cm⁻¹, a zero-point energy of 47.6 meV per atom, and at 298 K an entropy of 23.4 and a heat capacity of 21.8 J/(K·mol of atoms).", "The forces are those of its calculated antiferromagnetic order at 0 K."]}, "run_times": {"this_property": ["Our DFT code, r²SCAN single point, 275 runs (spin-polarised): from 19 s (30 atoms, 96 k-points) to 7.4 min (60 atoms, 120 k-points) on 16 vCPUs, summing to 8.6 h.", "Our DFT code, r²SCAN single point, 15 runs (60 atoms, 48 k-points, spin-polarised): 3.0 to 7.7 min each on 16 vCPUs (AMD EPYC), summing to 75 min.", "phonopy, phonon spectrum and thermal properties from given force constants (15 atoms): 2 s on 4 vCPUs (AMD EPYC).", "phonopy, phonon density of states from given force constants (15 atoms): 2 s on 4 vCPUs (AMD EPYC).", "phonopy, phonon dispersion from given force constants (15 atoms): 2 s on 4 vCPUs (AMD EPYC).", "Together these used 157 vCPU-hours."]}}